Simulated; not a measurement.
{"formula": "CuMg2V2O8", "space_group": "P2_1/c", "property": "refractive index and optical absorption", "method": {"name": "r²SCAN by independent particles, moved to HSE06's gap, without excitons, local fields, phonons or spin–orbit coupling", "program": "dft", "known_error": "We have no test on magnets, and in our tests on 54 other crystals with direct gaps over 1.2 eV, it missed the refractive index measured below the gap by 3% on average."}, "notes": ["The onsets share the error of HSE06's gap. In our tests on nine magnetic oxides of copper, HSE06's gap was always wider than the measured one, by 1.4 eV on average.", "The remaining notes are on the crystal's structure and ground state.", "A crystal with this formula and space group has been made, but this one began from another, predicted structure, and needn't have the same arrangement of atoms.", "r²SCAN can choose the wrong magnetic order, or give one to a crystal that really has none."], "caution": "Some of these results are doubtful; see the notes after them.", "values": {"refractive_index_at_long_wavelengths": 2.02, "electronic_permittivity": 4.06, "refractive_index_at_589_nm": 2.07, "refractive_index_at_589_nm_by_polarisation": {"at 9° from a": 1.98, "along b": 2.08, "nearly perpendicular to the ab plane": 2.13}, "birefringence_at_long_wavelengths": 0.135, "birefringence_at_589_nm": 0.151, "abbe_number": 28, "onset_of_direct_absorption_at_1_per_μm_eV": 3.74, "onset_above_band_gap_eV": 0.37, "onset_of_direct_absorption_at_10_per_μm_eV": 5.01, "direct_absorption_at_589_nm_per_μm": 0, "efficiency_of_an_ideal_solar_cell_0.5_μm_thick_by_direct_absorption_percent": 0.4}, "structure": {"cell": {"a": 5.781, "b": 8.062, "c": 6.142, "beta": 92.73}, "sites": [["Cu", "2a", 0, 0, 0], ["Mg", "4e", 0.2807, 0.2494, 0.752], ["V", "4e", 0.2353, 0.6303, 0.9846], ["O", "4e", 0.0183, 0.2382, 1.0004], ["O", "4e", 0.2238, 0.5058, 0.7568], ["O", "4e", 0.246, 0.5077, 0.2024], ["O", "4e", 0.4873, 0.7416, 0.9903]], "relaxed_in": "r²SCAN", "starting_structure": "a calculated one from the Open Quantum Materials Database"}, "ground_state": {"method": "r²SCAN", "program": "dft", "energy_above_hull_meV_per_atom": 23, "magnetic_order": "ferromagnetic", "kind_of_order_is_decided_in_this_method": false}, "notes_on_the_results": {"notes": ["Every transition is moved up by 2.31 eV, which makes the least direct gap 3.67 eV, as in HSE06. The band gap in HSE06 is 3.38 eV, and without a phonon or the flip of a spin nothing is absorbed between the two.", "The transition across r²SCAN's least direct gap, at Γ, is forbidden or nearly so: its Kane energy 2|p|²/m is under 0.01 eV. The first transition at that point whose mean Kane energy is 1 eV or more lies 3.01 eV higher.", "Some polarisation reaches 1 per μm at 3.71 eV, and at 3.80 eV all of them do, a spread of 0.09 eV. The first polarisation lies nearly perpendicular to the bc plane and the last at 10° from c, 88° apart.", "Up to 11 eV, the mean ε₂, smoothed by 0.1 eV, has peaks of 0.43 at 3.9 eV, 3.6 at 5.6 eV, 5.3 at 7.0 eV and 5.0 at 10.3 eV.", "The shift exceeds the gap that it corrects, so the strength of the absorption near the edge is uncertain. Where that absorption is strong, the index is uncertain too, even at long wavelengths. In a magnet one shift for all transitions is crude, and those within an ion's own shell, which colour many such crystals, are missing.", "The remaining notes are on the crystal's structure and ground state.", "Another structure of this formula, one from the Materials Project in space group P2_1/c too but with its atoms arranged differently, lies 15 meV per atom below the crystal.", "The magnetic order is undecided, since the lowest states are too close to rank with confidence.", "The gap depends on the order: in r²SCAN and on the same k-points, another state, with opposed spins and no net moment, has a gap that is 0.11 eV wider.", "Without a U, the gap in r²SCAN of a compound with moments on an open d shell can be several times too narrow."]}, "run_times": {"this_property": ["HSE06 single point with band energies (26 atoms, 36 k-points, bands at 7 k-points, spin-polarised): 69 s on 16 vCPUs (AMD EPYC).", "r²SCAN single point with independent-particle optics (26 atoms, 144 k-points, 36-point k-mesh for the optics, 201 bands, k·p interpolation between the k-points, spin-polarised): 82 s on 16 vCPUs (AMD EPYC).", "r²SCAN single point with independent-particle optics (26 atoms, 144 k-points, 1 k-point for the optics, 53 empty bands, spin-polarised): 64 s on 16 vCPUs (AMD EPYC).", "Together these used 57 vCPU-minutes."]}}